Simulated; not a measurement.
{"formula": "W2RhIr", "space_group": "Pmm2", "property": "orbital make-up of the electronic states", "method": {"name": "r²SCAN, with Löwdin's projections of the states", "program": "our DFT code", "known_error": "In our tests on 61 crystals, our DFT code and VASP agreed within 0.05 eV on a centre and 1 point on a share nine times in ten, but another choice of orbitals often changes a share by 10 to 60% of itself, and typically moves a centre by 0.1 eV, or by 0.3 for an early metal's d and 0.7 for a metal's p."}, "notes": ["Our DFT code projects the states on free atoms' orbitals, made orthogonal by Löwdin's method, and our own script averages over energy, so counts and shares are approximate.", "A shell's centre is the mean energy of the middle 80% of its filled states, over all its element's atoms, and its marks are the means around their 10% and 90% points. Its count includes its share of the bonds, so a formally empty shell has one too.", "Energies are from the Fermi level, and states are counted down to −12 eV, or −17 for W 5d. A shell may have gaps between its marks, so its centre is a mean and needn't be a level. Weight in a distant band can pull a mark far out, and the centre too.", "Densities of states are of both spins, and are converged to about 5%, except beside narrow peaks and in dips. Those at the Fermi level are averaged over about 0.1 eV, so beside a steep edge they take in its tail.", "The rest of the states lies in shells that aren't named, such as most elements' outer s, or in no orbital, as between the atoms. Most metals' empty p shells aren't projected on, so their neighbours' counts and shares take in part of that weight.", "These states are calculated without spin–orbit coupling, which would split Ir 5d and W 5d."], "values": {"filled_shells": {"W 5d": {"electrons_per_atom": 4.9, "centre_eV": -2.87, "lower_mark_eV": -5.8, "upper_mark_eV": -0.5}, "Rh 4d": {"electrons_per_atom": 8.1, "centre_eV": -3.26, "lower_mark_eV": -5.5, "upper_mark_eV": -1.1}, "Ir 5d": {"electrons_per_atom": 7.8, "centre_eV": -3.62, "lower_mark_eV": -5.9, "upper_mark_eV": -1.2}}, "states_at_the_fermi_level_per_eV_per_atom": 0.64, "mean_states_per_eV_per_atom_in_ranges_from_the_fermi_level": {"−1.5 to 0 eV": 1.03, "−0.3 to 0 eV": 0.76, "0 to 0.3 eV": 0.54, "0 to 1.5 eV": 0.53}, "shares_at_the_fermi_level_percent": {"W 5d": 55, "Rh 4d": 16, "Ir 5d": 15, "the rest": 14}, "states_at_the_fermi_level_per_eV_per_atom_of_its_element": {"W 5d": 0.7, "Rh 4d": 0.42, "Ir 5d": 0.39}}, "structure": {"cell": {"a": 2.756, "b": 4.445, "c": 4.817}, "sites": [["W", "1a", 0, 0, 0], ["W", "1b", 0, 0.5, 0.3459], ["Rh", "1c", 0.5, 0, 0.495], ["Ir", "1d", 0.5, 0.5, 0.8469]], "relaxed_in": "r²SCAN", "starting_structure": "a calculated one from the Open Quantum Materials Database"}, "ground_state": {"method": "r²SCAN", "program": "our DFT code", "energy_above_hull_meV_per_atom": 24, "magnetic_order": "none"}, "notes_on_the_results": {"notes": ["Within 1.5 eV of the Fermi level the density of states, per eV and atom and averaged over about 0.1 eV, is highest (1.25) at −1.20 eV. Within 1.5 eV of the Fermi level it is lowest (0.41) at +0.70 eV."]}, "run_times": {"this_property": ["Our DFT code, r²SCAN single point with density of states (4 atoms, 832 k-points, 5,040-point k-mesh for the density of states): 67 s on 4 vCPUs (AMD EPYC)."]}}